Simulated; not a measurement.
{"step": "Al(C2H5)F* → AlF* + C2H5*", "face": "NiAl(110)", "about": "Part of a network of reactions for the thermal atomic layer deposition of NiAl on itself. The slab was cut from the crystal at rev-vdW-DF2's lattice (a = 2.881 Å), and is 6.2 Å thick, with its lowest 50% of atoms held and Al and Ni outermost. In rev-vdW-DF2 it had the lowest surface energy of 8 endings of 5 low-index faces that aren't polar, each in its smallest cell, at chemical potentials midway between those of the film's equilibria with its two neighbouring solids. In rev-vdW-DF2's tests of this slab with Cl, CO and an adatom, a finer k-mesh than the energies' moved an energy of adsorption by up to 0.02 eV (1.2%), a wider cell (where the site was the same) by 0.01 eV (1.1%), and more held layers by 0.04 eV (2.9%), where the percentages are of those energies' mean size.", "method": "Plane-wave PAW DFT in our DFT code. rev-vdW-DF2 made the structures and vibrations, from starts that learned potentials proposed, and r²SCAN+rVV10, optB88-vdW and RPBE are single points on those structures. optB88-vdW is close kin to rev-vdW-DF2, so their agreement shows little, and RPBE has no dispersion, so it binds large fragments too weakly. A star marks what is adsorbed. Each fragment is alone in its cell on a clean face, where a film that grows is crowded and rough. Energies are electronic, with no zero-point energy unless they say so. The slab is Al32Ni32, with its lowest 32 atoms held, in a cell of 0.94 nm² by 25 Å, with a dipole correction. Its k-mesh is 2×2 shifted for structures and 3×3 for energies, which are extrapolated from a Gaussian smearing of 0.2 eV. Each energy had a search for lower electronic states. rev-vdW-DF2's also tested for a magnet, and the other methods have spin only where it found one. Wavenumbers are with the slab held still, so by the reduced mass the stretch of a bond to one of its atoms is too low, by up to about half where that atom is much the lighter. Reactants and products are each at their lowest found, and apart, from runs that aren't among those timed here. Atoms count as bonded within 1.22 times the sum of their covalent radii plus 0.1 Å, and hollows of different stacking aren't told apart.", "search": "The learned potential PET-MAD began 18 scans and 40 guesses with the bonds half made, and refined the lowest, which it also tried at 24 other places. Another learned potential climbed from 32 copies of the lowest tops. DFT tried 2 of the lowest paths, and a lower one may exist. Moves between sites and conformers are taken to be faster than the step. One calculator jumped between all these structures, which is the likely cause of any warning on its trajectory's energy.", "known_errors": ["Against 15 barriers of small molecules on Ru, Rh, Ir and NiAl, derived from measurements (three are those of functionals that match molecular beams, one of them RPBE), the mean absolute error was 0.41 eV (46% of the mean size) in rev-vdW-DF2, 0.50 (55%) in r²SCAN+rVV10, 0.35 (39%) in optB88-vdW and 0.16 (18%) in RPBE. On average rev-vdW-DF2 put the 7 from the gas 0.56 eV (77%) too low, the 5 splittings on the surface 0.29 eV (31%) too low and the 3 recombinations 0.28 eV (22%) too high. In rev-vdW-DF2, 29 differences between them of over 0.2 eV (0.87 on average) were 58% off, and 86% had the right sign. So rev-vdW-DF2 missed our pass mark (0.2 eV and 25%, with differences under 50% off and 85% right in sign). RPBE met it. Trends between faces are barely tested. No measured case had a halogen, a precursor or a large ligand, or was on Mo or a silicide.", "In all 26 whole reactions that were checked against tabulated enthalpies (of metal halides, carbonyls and RuO₄), all four methods put the way from the gaseous precursor to the film too far uphill, by a mean 1.6 to 1.9 eV a molecule (47% to 57% of the mean size). Their spread doesn't show this error, and how it's shared among the steps is unknown.", "A random 162 steps were searched again on PET-MAD alone, about three times as hard and from another seed. In rev-vdW-DF2 its top was over 0.1 eV lower (about 14% of a typical barrier) in 24, and that much higher in 11. Only 10 of the lower ones were converged saddles that lead to the products, and those were at most 0.5 eV lower.", "As a test of the program alone, VASP made r²SCAN+rVV10 single points on the same structures for 1099 steps of smaller fragments without spin. Its barriers differed from our DFT code's by a mean 0.004 eV (0.6% of their mean size), and by at most 0.03."], "outcome": "The top is a saddle that was converged on DFT's forces, with a negative curvature along its mode. DFT relaxations from its two sides gave the structures before and after it. Those could stop at 0.05 eV/Å, so either may be a shelf and no true minimum.", "top_above_the_reactants_eV": {"rev-vdW-DF2": 0.85, "r²SCAN+rVV10": 0.85, "optB88-vdW": 0.91, "RPBE": 1.04, "range": "0.19 eV, 21% of their mean size (0.06 eV without RPBE)"}, "reaction_energy_eV": {"rev-vdW-DF2": 0.76, "r²SCAN+rVV10": 0.86, "optB88-vdW": 0.77, "RPBE": 0.75, "range": "0.11 eV, 14% of their mean size (0.10 eV without RPBE)", "signs": "agree"}, "rates": {"about": "By transition-state theory, at kT/h over the highest in free energy of the top and the two sides, with no tunnelling, diffusion or count of equivalent paths. Where two fragments meet, a constant is per site, and is to be multiplied by both coverages. The adsorbate's atoms vibrate harmonically on a rigid slab, with imaginary modes and those under 50 cm⁻¹ raised to that, which understates the entropy of what is loosely bound.", "°C": [200, 300, 400], "forward": {"rev-vdW-DF2_zero_point_change_to_the_top_eV": -0.04, "rev-vdW-DF2_prefactor_over_the_top_at_300_°C_per_s": "1.8e+12", "log10_rate_constant_per_s": {"rev-vdW-DF2": [3.5, 5.1, 6.2], "r²SCAN+rVV10": [3.6, 5.1, 6.2], "optB88-vdW": [3.0, 4.6, 5.8], "RPBE": [1.6, 3.5, 4.8], "range": [2.0, 1.6, 1.4], "range_without_RPBE": [0.6, 0.5, 0.4]}}, "backward": {"rev-vdW-DF2_zero_point_change_to_the_top_eV": -0.02, "rev-vdW-DF2_prefactor_over_the_top_at_300_°C_per_s": "5.8e+11", "log10_rate_constant_per_s": {"rev-vdW-DF2": [11.0, 11.1, 11.2], "r²SCAN+rVV10": [12.1, 12.0, 12.0], "optB88-vdW": [10.5, 10.7, 10.9], "RPBE": [9.0, 9.5, 9.8], "range": [3.1, 2.5, 2.2], "range_without_RPBE": [1.6, 1.3, 1.1]}}}, "in_rev-vdW-DF2": {"apart": {"Al(C2H5)F*": "Al to 2 Al and 2 Ni; F to 1 Al", "AlF*": "Al to 2 Al and 2 Ni", "C2H5*": "C to 1 Al"}, "along_the_path": {"before": {"eV_against_the_top_on_the_structures_mesh": -0.82, "parting_Al1–C2_Å": 1.96, "bonded": "Al to 2 Al and 2 Ni; F to 1 Al"}, "top": {"eV_against_the_top_on_the_structures_mesh": 0.0, "parting_Al1–C2_Å": 3.05, "bonded": "Al to 2 Al and 2 Ni; C to 1 Al"}, "after": {"eV_against_the_top_on_the_structures_mesh": -0.01, "parting_Al1–C2_Å": 3.21, "bonded": "Al to 2 Al and 2 Ni; C to 1 Al"}}, "at_the_top": {"bonds_to_the_slab_Å": {"Al1–Ni(s)": [2.35, 2.35], "Al1–Al(s)": [2.75, 2.75], "C2–Al(s)": [2.11]}, "own_bonds_Å": {"C2–H3": 1.13, "C2–H4": 1.11, "C2–C5": 1.53, "C5–H6": 1.1, "C5–H7": 1.1, "C5–H8": 1.1, "Al1–F9": 1.66}, "bader_charge_e": 0.06, "bader_charges_e": {"Al1": 1.58, "C2": -0.62, "H3": -0.03, "H4": -0.01, "C5": 0.03, "H6": -0.01, "H7": 0.01, "H8": -0.01, "F9": -0.88}, "work_function_eV": {"clean": 4.89, "with_it": 5.0}, "d_band_centre_of_the_bonded_atoms_when_clean_eV": -1.53, "largest_move_of_a_slab_atom_Å": 0.15, "wavenumbers_cm-1": "34 80 89 96 137 163 180 199 212 229 360 548 817 880 935 967 1157 1189 1348 1354 1422 1434 2629 2908 2911 2969 2981", "structure_Å": "Al1 0.00 0.00 1.74; C2 -2.72 1.35 1.99; H3 -3.84 1.36 1.87; H4 -2.55 0.39 2.52; C5 -2.35 2.54 2.89; H6 -1.27 2.57 3.10; H7 -2.87 2.48 3.86; H8 -2.61 3.50 2.42; F9 -0.01 -0.03 3.40; Al(s) -1.77 1.33 0.11; Al(s) 1.72 -1.16 -0.06; Ni(s) 0.78 1.22 -0.11; Ni(s) -0.82 -1.11 -0.17"}}, "doubts": ["Some of these results are doubtful; see the notes after them."], "notes_on_the_results": {"doubts": ["On a rigid slab the saddle has no imaginary mode, so its lowest one is left out of the rates."]}, "run_times": ["a search for a fragment's poses with the learned potential PET-MAD (73 atoms): 568 s on 16 vCPUs (AMD EPYC).", "a search for a step's saddles with the learned potential PET-MAD (73 atoms): 1,769 s on 16 vCPUs (AMD EPYC).", "rev-vdW-DF2 search for a saddle and its ends in our DFT code, with the learned potential PET-MAD choosing the steps (73 atoms): 560 s on 16 vCPUs (AMD EPYC).", "rev-vdW-DF2 relaxation of a slab in our DFT code (64 atoms): 23 s on 16 vCPUs (AMD EPYC).", "rev-vdW-DF2 single point on a slab in our DFT code, with a search for lower electronic states, 3 runs (64 to 73 atoms): 12 to 210 s each on 16 vCPUs (AMD EPYC).", "r²SCAN+rVV10 single point on a slab in our DFT code, with a search for lower electronic states, 2 runs (64 to 73 atoms): 68 to 104 s each on 16 vCPUs (AMD EPYC).", "optB88-vdW single point on a slab in our DFT code, with a search for lower electronic states, 2 runs (64 to 73 atoms): 25 to 65 s each on 16 vCPUs (AMD EPYC).", "RPBE single point on a slab in our DFT code, with a search for lower electronic states, 2 runs (64 to 73 atoms): 17 to 41 s each on 16 vCPUs (AMD EPYC).", "searches for saddles and their ends with a learned potential, and not DFT (73 atoms): 22 s on one shared H100.", "rev-vdW-DF2 force constants of an adsorbate by finite differences in our DFT code, 2 runs (73 atoms): 320 to 355 s each on 16 vCPUs (AMD EPYC)."]}